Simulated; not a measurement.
{"formula": "CsBaSbF6", "space_group": "P3", "property": "electric field gradients and quadrupole couplings", "method": {"name": "r²SCAN", "program": "dft", "known_error": "In our tests on 74 crystals, 83 quadrupole couplings of various elements lay typically 10% from the measured ones, and within 25% four times in five, though small ones can be far off."}, "notes": ["The gradients are for atoms at rest. Vzz is the tensor's principal value of largest size. A coupling is the size of eQVzz/h, for the isotope's tabulated quadrupole moment Q (Stone, IAEA, INDC(NDS)-0833, 2021). A site's number counts its element's sites in the structure's order.", "Spin–orbit coupling is left out, which can move the gradients at and beside Sb. In our tests it moved some heavy elements' by next to nothing, and Bi's in Bi₂Se₃ by over half.", "The remaining notes are on the crystal's structure and ground state.", "The gap of a halide in r²SCAN is typically 25 to 35% too narrow, by our tests."], "structure": {"cell": {"a": 6.72, "c": 4.163}, "sites": [["Cs", "1a", 0, 0, 0], ["Ba", "1b", "1/3", "2/3", 0.4099], ["Sb", "1c", "2/3", "1/3", 0.7842], ["F", "3d", 0.0575, 0.4483, 0.9058], ["F", "3d", 0.4041, 0.2678, 0.4763]], "relaxed_in": "r²SCAN", "starting_structure": "a calculated one from the Alexandria database"}, "values": {"sites": {"Cs": {"Vzz_1e21_V_per_m2": 11.2, "asymmetry": 0.0, "isotope": "133Cs", "quadrupole_coupling_size_MHz": 0.926, "highest_NQR_line_MHz": 0.198}, "Ba": {"Vzz_1e21_V_per_m2": -18.9, "asymmetry": 0.0, "isotope": "137Ba", "quadrupole_coupling_size_MHz": 108, "highest_NQR_line_MHz": 53.9}, "Sb": {"Vzz_1e21_V_per_m2": -22.7, "asymmetry": 0.0, "Vzz_axis": "along c", "isotope": "121Sb", "quadrupole_coupling_size_MHz": 298, "highest_NQR_line_MHz": 89.3}, "F1": {"Vzz_1e21_V_per_m2": 3.42, "asymmetry": 0.26}, "F2": {"Vzz_1e21_V_per_m2": 10.2, "asymmetry": 0.03}}}, "ground_state": {"method": "r²SCAN", "program": "dft", "energy_above_hull_meV_per_atom": 46, "magnetic_order": "none"}, "notes_on_the_results": {"notes": ["By Löwdin's projections, Sb's p orbital along the axis of Vzz holds 0.59 electrons, and the two across it 0.43 each on average. These counts move charge from anions to cations, so they compare only between sites with like neighbours, and to about 0.03 electron. In our tests an imbalance of under 0.2 electron followed the gradient poorly."]}, "run_times": {"this_property": ["r²SCAN single point with electric field gradients (9 atoms, 243 k-points): 21 s on 4 vCPUs (Intel Xeon).", "r²SCAN single point (9 atoms, 243 k-points): 30 s on 4 vCPUs (Intel Xeon).", "Together these used 3.4 vCPU-minutes."]}}